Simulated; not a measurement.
{"formula": "Pt2PdSn", "space_group": "P4/mmm", "property": "relaxed structure and formation energy", "method": {"name": "r²SCAN", "program": "our DFT code", "known_error": "On alloys and other crystals with few anions or none in our tests, it missed measured formation enthalpies by 0.05 eV per atom and volumes by 1.5% on average. Its competing phases and elements may have used one too. Put on one zero, their energies agreed within 0.13 meV per atom in nine of ten, but about one magnetic run in fifty ended in another state."}, "notes": ["A learned potential took the relaxation's first steps, and DFT finished it. No distortion of lower symmetry was looked for, except any that an order of spins or orbitals brings, so the crystal may be unstable against one.", "The values with spin–orbit coupling rest on a further run, with no atom moved. All the others leave it out. In our tests on six compounds, our DFT code and VASP differed by 0.01 eV per atom on average in the coupling's effect on the formation energy.", "The hull is built from a list of measured and predicted phases of these elements, in the same method. Most of those were relaxed by a learned potential and then loosely by DFT, which in a few left the potential's cell as it was.", "In our tests the cohesive energies of 22 transition metals missed by 0.4 eV per atom on average, and a compound carries its elements' errors in proportion.", "The states at the Fermi level are averaged over about 0.1 eV.", "The formation energy is relative to fcc Pt, fcc Pd (ferromagnetic in r²SCAN, unlike the real metal; the moments lower that metal by about 10 meV per Pd atom) and grey Sn.", "Our list of phases has no other structure of this formula, so none was compared.", "r²SCAN puts grey tin, the reference for Sn, about 0.1 eV per atom too far below white tin, the metal (against the real difference in Mehl et al., arXiv:2010.07168). So a metal's formation energy can be about 0.1 eV too high for each Sn atom, as our fit to measured intermetallics also finds, with a wide scatter. That changes its energy above the hull only where elemental Sn is a competing phase."], "structure": {"cell": {"a": 4.014, "c": 4.016}, "sites": [["Pt", "2e", 0, 0.5, 0.5], ["Pd", "1a", 0, 0, 0], ["Sn", "1c", 0.5, 0.5, 0]], "relaxed_in": "r²SCAN", "before_relaxation": {"source": "a calculated one from the Alexandria database", "space_group": "P4/mmm", "cell": {"a": 4.052, "c": 4.046}, "sites": [["Pt", "2e", 0, 0.5, 0.5], ["Pd", "1a", 0, 0, 0], ["Sn", "1c", 0.5, 0.5, 0]]}}, "values": {"formation_energy_eV_per_atom": -0.448, "energy_above_hull_meV_per_atom": 0, "cohesive_energy_eV_per_atom": 5.13, "band_gap_eV": 0.0, "states_at_fermi_level_per_eV_per_atom": 0.2, "unenhanced_sommerfeld_coefficient_mJ_per_K2_per_mol_of_atoms": 0.46, "density_g_per_cm3": 15.79, "volume_Å3_per_atom": 16.18, "magnetic_order": "none", "formation_energy_with_spin_orbit_eV_per_atom": -0.417, "band_gap_with_spin_orbit_eV": 0.0, "states_at_fermi_level_with_spin_orbit_per_eV_per_atom": 0.23, "dimensions_of_bonding": 3, "is_polar": false, "nearest_neighbours_Å": {"Pd–Sn": 2.84, "Pt–Pt": 2.84}, "neighbours": {"Pt": "4 Pt at 2.84 Å, 4 Pd at 2.84 Å and 4 Sn at 2.84 Å [cuboctahedron]", "Pd": "4 Sn at 2.84 Å and 8 Pt at 2.84 Å [cuboctahedron]", "Sn": "4 Pd at 2.84 Å and 8 Pt at 2.84 Å [cuboctahedron]"}, "lowest_mixture_of_other_formulas": [{"formula": "PdPt5Sn2", "space_group": "Pbam", "share_of_atoms": 0.5, "formation_energy_eV_per_atom": -0.422, "structure_is_from": "Alexandria"}, {"formula": "Pd3Pt3Sn2", "space_group": "Pmmm", "share_of_atoms": 0.5, "formation_energy_eV_per_atom": -0.464, "structure_is_from": "the Materials Project"}], "energy_above_that_mixture_meV_per_atom": -5}, "notes_on_the_results": {"notes": ["The relaxed crystal is itself among the listed phases, one from OQMD.", "No lower state came from starting with parallel spins.", "Its electrons could fill whole bands, but these overlap the next by at least 0.76 eV."]}, "run_times": {"relaxation_and_ground_state": ["The learned potential PET-MAD, first guess at the structure, which DFT may not use (4 atoms): 11 s on 4 vCPUs (Intel Xeon).", "Our DFT code, r²SCAN single point, 4 runs (4 atoms): from 6 s (432 k-points, light settings) to 9 s (432 k-points, spin-polarised, light settings) on 4 vCPUs (AMD EPYC), summing to 29 s.", "Our DFT code, r²SCAN relaxation (4 atoms, 588 k-points, 6 steps): 10 s on 4 vCPUs (AMD EPYC).", "Our DFT code, r²SCAN relaxation (4 atoms, 3,168 k-points, 4 steps): 16 s on 16 vCPUs (AMD EPYC).", "Our DFT code, r²SCAN single point with band energies (4 atoms, 686 k-points, bands at 292 k-points): 15 s on 4 vCPUs (AMD EPYC).", "Our DFT code, r²SCAN single point with density of states (4 atoms, 2,000 k-points): 15 s on 4 vCPUs (AMD EPYC).", "Our DFT code, r²SCAN+SOC single point with density of states (4 atoms, 2,000 k-points): 14 s on 16 vCPUs (AMD EPYC).", "Together these used 13 vCPU-minutes."]}}